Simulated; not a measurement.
{"series": "Permittivity and gap: perovskite SrTiO₃ with n times 1 Ba for Sr, in the lowest arrangement found, as a (001) film at −2% biaxial strain", "what_changes": "the share", "about": "These values are gathered from the members' own records, and the series may have further members that aren't given here. A pair of members is compared in the methods that have both. The methods disagree on it if two put it in opposite orders, each by more than any stated margin, and it's otherwise too close to tell if one is within that margin. Signs are counted likewise. A percentage is null where the mean size is within the margin. Agreement between methods doesn't show that they're right.", "quantities": [{"quantity": "1000 over the static permittivity normal to the film", "methods_and_checks": [{"for": ["n = 0"], "about": "DFT in VASP at 0 K, in small ordered cells, from structures that the learned potential PET-MAD proposed. Each functional has its own relaxations. A ferroelectric cell's permittivity is that of one frozen domain. So a dopant or strain that makes it more polar can lower it here, and yet raise it at room temperature, by bringing the Curie point nearer. No such permittivity has a check against measurements. Of the checks against measurements that bear on such cells, r²SCAN+rVV10 passed 2 and missed 3, as the members' records say. Undoped SrTiO₃ is slightly ferroelectric here in r²SCAN+rVV10 and PBEsol, but not in the LDA, so a change that undoes this can raise its permittivity. The real crystal isn't polar even when cold, because of its ions' quantum motion, which is left out here."}, {"for": ["n = 1 in 4 formula units, Sr₃BaTi₄O₁₂", "n = 3 in 4 formula units, SrBa₃Ti₄O₁₂"], "about": "DFT in VASP at 0 K, in small ordered cells, from structures that the learned potential PET-MAD proposed. Each functional has its own relaxations. A ferroelectric cell's permittivity is that of one frozen domain. So a dopant or strain that makes it more polar can lower it here, and yet raise it at room temperature, by bringing the Curie point nearer. No such permittivity has a check against measurements. Of the checks against measurements that bear on such cells, r²SCAN+rVV10 passed 2 and missed 4, as the members' records say. It missed the check of changes with doping and alloying. A doped cell is one arrangement in one shape of cell, either of which can decide the sign of a change. Undoped SrTiO₃ is slightly ferroelectric here in r²SCAN+rVV10 and PBEsol, but not in the LDA, so a change that undoes this can raise its permittivity. The real crystal isn't polar even when cold, because of its ions' quantum motion, which is left out here."}], "members": [{"member": "n = 0", "note": "By formal charges, its ions' shifts give a polarisation in µC/cm² of 15.7 in r²SCAN+rVV10, 16.3 in PBEsol and 11.5 in the LDA. Its own record lists a doubt.", "r²SCAN+rVV10": 17.6, "PBEsol": 18.5, "LDA": 10.8}, {"member": "n = 1 in 4 formula units, Sr₃BaTi₄O₁₂", "note": "By formal charges, its ions' shifts give a polarisation in µC/cm² of 22.7 in r²SCAN+rVV10, 22.8 in PBEsol and 17.3 in the LDA. In r²SCAN+rVV10 a direction is too flat to resolve, so the value may be as low as 0. Its own record lists a doubt.", "r²SCAN+rVV10": 23.7, "PBEsol": 20.3, "LDA": 17.0}, {"member": "n = 3 in 4 formula units, SrBa₃Ti₄O₁₂", "note": "By formal charges, its ions' shifts give a polarisation in µC/cm² of 25.1 in r²SCAN+rVV10, 25.7 in PBEsol and 22.5 in the LDA. Its own record lists a doubt.", "r²SCAN+rVV10": 40.2, "PBEsol": 36.7, "LDA": 31.3}], "agreement": {"margin": 0.5, "all methods": {"on_each_member's_sign": {"agree": 3, "disagree": 0}, "on_each_pair's_order": {"agree": 3, "disagree": 0}}, "PBEsol against r²SCAN+rVV10": {"on_each_member's_sign": {"agree": 3, "disagree": 0}, "on_each_pair's_order": {"agree": 3, "disagree": 0}, "mean_difference": -2.0, "mean_absolute_difference_as_percent_of_the_mean_size": 9.6, "mean_absolute_difference_in_changes_between_members_as_percent_of_their_mean_size": 19.5}, "LDA against r²SCAN+rVV10": {"on_each_member's_sign": {"agree": 3, "disagree": 0}, "on_each_pair's_order": {"agree": 3, "disagree": 0}, "mean_difference": -7.47, "mean_absolute_difference_as_percent_of_the_mean_size": 27.5, "mean_absolute_difference_in_changes_between_members_as_percent_of_their_mean_size": 9.7}}}, {"quantity": "1000 over the mean static permittivity", "methods_and_checks": [{"for": ["n = 0"], "about": "DFT in VASP at 0 K, in small ordered cells, from structures that the learned potential PET-MAD proposed. Each functional has its own relaxations. A ferroelectric cell's permittivity is that of one frozen domain. So a dopant or strain that makes it more polar can lower it here, and yet raise it at room temperature, by bringing the Curie point nearer. No such permittivity has a check against measurements. Of the checks against measurements that bear on such cells, r²SCAN+rVV10 passed 2 and missed 3, as the members' records say. Undoped SrTiO₃ is slightly ferroelectric here in r²SCAN+rVV10 and PBEsol, but not in the LDA, so a change that undoes this can raise its permittivity. The real crystal isn't polar even when cold, because of its ions' quantum motion, which is left out here."}, {"for": ["n = 1 in 4 formula units, Sr₃BaTi₄O₁₂", "n = 3 in 4 formula units, SrBa₃Ti₄O₁₂"], "about": "DFT in VASP at 0 K, in small ordered cells, from structures that the learned potential PET-MAD proposed. Each functional has its own relaxations. A ferroelectric cell's permittivity is that of one frozen domain. So a dopant or strain that makes it more polar can lower it here, and yet raise it at room temperature, by bringing the Curie point nearer. No such permittivity has a check against measurements. Of the checks against measurements that bear on such cells, r²SCAN+rVV10 passed 2 and missed 4, as the members' records say. It missed the check of changes with doping and alloying. A doped cell is one arrangement in one shape of cell, either of which can decide the sign of a change. Undoped SrTiO₃ is slightly ferroelectric here in r²SCAN+rVV10 and PBEsol, but not in the LDA, so a change that undoes this can raise its permittivity. The real crystal isn't polar even when cold, because of its ions' quantum motion, which is left out here."}], "members": [{"member": "n = 0", "note": "By formal charges, its ions' shifts give a polarisation in µC/cm² of 15.7 in r²SCAN+rVV10, 16.3 in PBEsol and 11.5 in the LDA. Its own record lists a doubt.", "r²SCAN+rVV10": 11.3, "PBEsol": 9.7, "LDA": 10.5}, {"member": "n = 1 in 4 formula units, Sr₃BaTi₄O₁₂", "note": "By formal charges, its ions' shifts give a polarisation in µC/cm² of 22.7 in r²SCAN+rVV10, 22.8 in PBEsol and 17.3 in the LDA. Its own record lists a doubt.", "r²SCAN+rVV10": 12.5, "PBEsol": 9.8, "LDA": 11.4}, {"member": "n = 3 in 4 formula units, SrBa₃Ti₄O₁₂", "note": "By formal charges, its ions' shifts give a polarisation in µC/cm² of 25.1 in r²SCAN+rVV10, 25.7 in PBEsol and 22.5 in the LDA. Its own record lists a doubt.", "r²SCAN+rVV10": 9.1, "PBEsol": 8.9, "LDA": 12.8}], "agreement": {"margin": 0.3, "all methods": {"on_each_member's_sign": {"agree": 3, "disagree": 0}, "on_each_pair's_order": {"agree": 0, "disagree": 2, "too_close_to_tell": 1}}, "PBEsol against r²SCAN+rVV10": {"on_each_member's_sign": {"agree": 3, "disagree": 0}, "on_each_pair's_order": {"agree": 2, "disagree": 0, "too_close_to_tell": 1}, "mean_difference": -1.5, "mean_absolute_difference_as_percent_of_the_mean_size": 13.7, "mean_absolute_difference_in_changes_between_members_as_percent_of_their_mean_size": 73.5}, "LDA against r²SCAN+rVV10": {"on_each_member's_sign": {"agree": 3, "disagree": 0}, "on_each_pair's_order": {"agree": 1, "disagree": 2}, "mean_difference": 0.6, "mean_absolute_difference_as_percent_of_the_mean_size": 17.0, "mean_absolute_difference_in_changes_between_members_as_percent_of_their_mean_size": 141.2}}}, {"quantity": "the permittivity between fields of ±1 MV/cm normal to the film", "methods_and_checks": [{"for": ["n = 0"], "about": "DFT in VASP at 0 K, in small ordered cells, from structures that the learned potential PET-MAD proposed. Each functional has its own relaxations. Of the checks against measurements that bear on such cells, r²SCAN+rVV10 passed none and missed 1, as the members' records say."}, {"for": ["n = 1 in 4 formula units, Sr₃BaTi₄O₁₂", "n = 3 in 4 formula units, SrBa₃Ti₄O₁₂"], "about": "DFT in VASP at 0 K, in small ordered cells, from structures that the learned potential PET-MAD proposed. Each functional has its own relaxations. Of the checks against measurements that bear on such cells, r²SCAN+rVV10 passed none and missed 1, as the members' records say. A doped cell is one arrangement in one shape of cell, either of which can decide the sign of a change."}], "members": [{"member": "n = 0", "note": "The field switches it in the LDA. Its own record lists a doubt.", "r²SCAN+rVV10": 63.7, "PBEsol": 58.7, "LDA": 271.0}, {"member": "n = 1 in 4 formula units, Sr₃BaTi₄O₁₂", "note": "Its own record lists a doubt.", "r²SCAN+rVV10": 43.1, "PBEsol": 51.3, "LDA": 63.9}, {"member": "n = 3 in 4 formula units, SrBa₃Ti₄O₁₂", "note": "Its own record lists a doubt.", "r²SCAN+rVV10": 24.9, "PBEsol": 27.2, "LDA": 32.0}], "agreement": {"margin": 1.8, "all methods": {"on_each_member's_sign": {"agree": 3, "disagree": 0}, "on_each_pair's_order": {"agree": 3, "disagree": 0}}, "PBEsol against r²SCAN+rVV10": {"on_each_member's_sign": {"agree": 3, "disagree": 0}, "on_each_pair's_order": {"agree": 3, "disagree": 0}, "mean_difference": 1.83, "mean_absolute_difference_as_percent_of_the_mean_size": 11.8, "mean_absolute_difference_in_changes_between_members_as_percent_of_their_mean_size": 34.0}, "LDA against r²SCAN+rVV10": {"on_each_member's_sign": {"agree": 3, "disagree": 0}, "on_each_pair's_order": {"agree": 3, "disagree": 0}, "mean_difference": 78.4, "mean_absolute_difference_as_percent_of_the_mean_size": 178.6, "mean_absolute_difference_in_changes_between_members_as_percent_of_their_mean_size": 516.0}}}, {"quantity": "the gap, in eV", "methods_and_checks": [{"for": ["n = 0"], "about": "DFT in VASP at 0 K, in small ordered cells, from structures that the learned potential PET-MAD proposed. Each functional has its own relaxations, but for the hybrids and any G₀W₀, which are on the r²SCAN+rVV10 structures. Of the checks against measurements that bear on such cells, HSE06 passed 1 and missed none, as the members' records say."}, {"for": ["n = 1 in 4 formula units, Sr₃BaTi₄O₁₂", "n = 3 in 4 formula units, SrBa₃Ti₄O₁₂"], "about": "DFT in VASP at 0 K, in small ordered cells, from structures that the learned potential PET-MAD proposed. Each functional has its own relaxations, but for the hybrids and any G₀W₀, which are on the r²SCAN+rVV10 structures. Of the checks against measurements that bear on such cells, HSE06 passed 1 and missed none, as the members' records say. A doped cell is one arrangement in one shape of cell, either of which can decide the sign of a change."}], "members": [{"member": "n = 0", "note": "Its own record lists a doubt.", "r²SCAN+rVV10": 2.56, "PBEsol": 2.18, "LDA": 2.22, "HSE06": 3.7, "dielectric-dependent hybrid": 3.66}, {"member": "n = 1 in 4 formula units, Sr₃BaTi₄O₁₂", "note": "Its own record lists a doubt.", "r²SCAN+rVV10": 2.32, "PBEsol": 1.99, "LDA": 2.03, "HSE06": 3.45, "dielectric-dependent hybrid": 3.43}, {"member": "n = 3 in 4 formula units, SrBa₃Ti₄O₁₂", "note": "Its own record lists a doubt.", "r²SCAN+rVV10": 2.27, "PBEsol": 1.87, "LDA": 1.86, "HSE06": 3.4, "dielectric-dependent hybrid": 3.37}], "agreement": {"margin": 0.02, "all methods": {"on_each_member's_sign": {"agree": 3, "disagree": 0}, "on_each_pair's_order": {"agree": 3, "disagree": 0}}, "PBEsol against r²SCAN+rVV10": {"on_each_member's_sign": {"agree": 3, "disagree": 0}, "on_each_pair's_order": {"agree": 3, "disagree": 0}, "mean_difference": -0.37, "mean_absolute_difference_as_percent_of_the_mean_size": 15.5, "mean_absolute_difference_in_changes_between_members_as_percent_of_their_mean_size": 24.1}, "LDA against r²SCAN+rVV10": {"on_each_member's_sign": {"agree": 3, "disagree": 0}, "on_each_pair's_order": {"agree": 3, "disagree": 0}, "mean_difference": -0.347, "mean_absolute_difference_as_percent_of_the_mean_size": 14.5, "mean_absolute_difference_in_changes_between_members_as_percent_of_their_mean_size": 41.4}, "HSE06 against r²SCAN+rVV10": {"on_each_member's_sign": {"agree": 3, "disagree": 0}, "on_each_pair's_order": {"agree": 3, "disagree": 0}, "mean_difference": 1.13, "mean_absolute_difference_as_percent_of_the_mean_size": 47.6, "mean_absolute_difference_in_changes_between_members_as_percent_of_their_mean_size": 3.4}, "dielectric-dependent hybrid against r²SCAN+rVV10": {"on_each_member's_sign": {"agree": 3, "disagree": 0}, "on_each_pair's_order": {"agree": 3, "disagree": 0}, "mean_difference": 1.1, "mean_absolute_difference_as_percent_of_the_mean_size": 46.3, "mean_absolute_difference_in_changes_between_members_as_percent_of_their_mean_size": 3.4}}}]}